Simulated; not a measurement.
{"formula": "Hf3Nb3Sn2", "space_group": "R32", "property": "electric field gradients and quadrupole couplings", "method": {"name": "r²SCAN", "program": "dft", "known_error": "In our tests on 74 crystals, 83 quadrupole couplings of various elements lay typically 10% from the measured ones, and within 25% four times in five, though small ones can be far off."}, "notes": ["The gradients are for atoms at rest. Vzz is the tensor's principal value of largest size. A coupling is the size of eQVzz/h, for the isotope's tabulated quadrupole moment Q (Stone, IAEA, INDC(NDS)-0833, 2021).", "Spin–orbit coupling is left out, which can move the gradients at and beside Hf and Sn. In our tests it moved some heavy elements' by next to nothing, and Bi's in Bi₂Se₃ by over half."], "caution": "Some of these results are doubtful; see the notes after them.", "values": {"sites": {"Hf": {"Vzz_1e21_V_per_m2": 3.99, "asymmetry": 0.06, "isotope": "177Hf", "quadrupole_coupling_size_MHz": 325, "highest_NQR_line_MHz": 69.6}, "Nb": {"Vzz_1e21_V_per_m2": 7.24, "asymmetry": 0.07, "Vzz_axis": "towards a neighbouring Hf", "isotope": "93Nb", "quadrupole_coupling_size_MHz": 56.0, "highest_NQR_line_MHz": 9.33}, "Sn": {"Vzz_1e21_V_per_m2": 0.27, "asymmetry": 0.0}}}, "structure": {"cell": {"a": 7.662, "c": 9.48}, "sites": [["Hf", "9d", 0.7455, 0, 0], ["Nb", "9e", 0.2438, 0, 0.5], ["Sn", "6c", 0, 0, 0.2508]], "relaxed_in": "r²SCAN", "starting_structure": "a calculated one, made by putting other elements into a structure from the Materials Project or the Crystallography Open Database and relaxing it with the learned potential PET-OMat"}, "ground_state": {"method": "r²SCAN", "program": "dft", "energy_above_hull_meV_per_atom": 71, "magnetic_order": "none", "kind_of_order_is_decided_in_this_method": false}, "notes_on_the_results": {"notes": ["Among the atoms of Nb, Vzz lies along 3 different directions.", "By Löwdin's projections, Nb's d orbitals hold 4.43 electrons, and dxy + dx²−y² − (dxz + dyz)/2 − dz² is −0.22, with z along the axis of Vzz. These counts move charge from anions to cations, so they compare only between sites with like neighbours, and to about 0.03 electron. A positive imbalance makes Vzz more positive, but uneven p orbitals, which aren't counted, often outweigh it.", "At Hf and Sn, a coarser mesh of k-points may change the gradient by up to a quarter, or by 0.04 × 10²¹ V/m² where it is small.", "The remaining notes are on the crystal's structure and ground state.", "The magnetic order is undecided, since the lowest states are too close to rank with confidence."]}, "run_times": {"this_property": ["r²SCAN single point with electric field gradients, 2 runs (8 atoms): 24 s (1,372 k-points) and 34 s (2,916 k-points) on 16 vCPUs (AMD EPYC).", "r²SCAN single point (8 atoms, 9×9×9 k-mesh): 54 s on 4 vCPUs (AMD EPYC).", "Together these used 19 vCPU-minutes."]}}